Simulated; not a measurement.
{"formula": "Ag4Zn2Al5", "space_group": "C2/m", "property": "plasma frequency and Fermi velocity", "method": {"name": "r²SCAN", "program": "The DFT code and BoltzTraP2 26.3.1", "known_error": "In our tests on 28 metals, its plasma frequencies missed the measured ones by 13% in the median and were mostly too high, most of all in the magnets Fe and FeSn, at 1.7 and 2.6 times the measured."}, "notes": ["BoltzTraP2 interpolated the bands from 2507 irreducible k-points. The sums over the Fermi surface are at 300 K, without spin–orbit coupling. The plasma frequency is Drude's, unscreened. All electrons are taken to have one mean free path λ, which isn't calculated. Correlations that make electrons heavier are left out."], "values": {"plasma_frequency_eV": 5.56, "rms_fermi_velocity_1e5_m_per_s": 9.95, "resistivity_times_mean_free_path_1e-16_ohm_m2": 17.1, "lowest_plasma_frequency_eV": 5.19, "highest_plasma_frequency_eV": 6.13, "resistivity_times_mean_free_path_along_best_axis_1e-16_ohm_m2": 15.1, "resistivity_times_mean_free_path_along_worst_axis_1e-16_ohm_m2": 19.5}, "structure": {"cell": {"a": 18.208, "b": 3.09, "c": 6.476, "beta": 94.74}, "sites": [["Ag", "4i", 0.2269, 0, 0.8189], ["Ag", "4i", 0.4552, 0, 0.6715], ["Zn", "4i", 0.0827, 0, 0.6737], ["Al", "2a", 0, 0, 0], ["Al", "4i", 0.3162, 0, 0.5152], ["Al", "4i", 0.3682, 0, 0.9787]], "relaxed_in": "r²SCAN", "starting_structure": "a calculated one from the Alexandria database"}, "ground_state": {"method": "r²SCAN", "program": "dft", "energy_above_hull_meV_per_atom": 32, "magnetic_order": "none"}, "notes_on_the_results": {"notes": ["The plasma frequency is 6.13 eV along b, 5.33 at 4° from the normal to the ab plane and 5.19 at 4° from a, with a root mean square of 5.56. On their own k-mesh, these sums have 0.20 states per eV and atom at the Fermi level.", "The resistivity times λ is 15.1 × 10⁻¹⁶ Ω m² along b, 17.3 at 2° from the normal to the ab plane and 19.5 at 2° from a, with a harmonic mean of 17.1."]}, "run_times": {"this_property": ["r²SCAN single point with band energies, 8 runs (11 atoms, 270 k-points): from 10 s (bands at 128 k-points) to 26 s (bands at 1,254 k-points) on 16 vCPUs (AMD EPYC), summing to 2.5 min.", "BoltzTraP2, band interpolation and Boltzmann transport, 4 runs (11 atoms, 6 bands): from 17 s (900 irreducible k-points) to 47 s (2,507 irreducible k-points) on 4 vCPUs (AMD EPYC), summing to 1.7 min.", "Together these used 47 vCPU-minutes."]}}